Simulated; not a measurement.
{"formula": "MgGa4", "space_group": "Imma", "property": "orbital make-up of the electronic states", "method": {"name": "r²SCAN, with Löwdin's projections of the states", "program": "our DFT code", "known_error": "In our tests on 61 crystals, our DFT code and VASP agreed within 0.05 eV on a centre and 1 point on a share nine times in ten, but another choice of orbitals often changes a share by 10 to 60% of itself, and typically moves a centre by 0.1 eV, or by 0.3 for an early metal's d and 0.7 for a metal's p."}, "notes": ["Our DFT code projects the states on free atoms' orbitals, made orthogonal by Löwdin's method, and our own script averages over energy, so counts and shares are approximate.", "A shell's centre is the mean energy of the middle 80% of its filled states, over all its element's atoms, and its marks are the means around their 10% and 90% points. Its count includes its share of the bonds, so a formally empty shell has one too.", "Energies are from the Fermi level, and states are counted down to −17 eV. A shell may have gaps between its marks, so its centre is a mean and needn't be a level. Weight in a distant band can pull a mark far out, and the centre too.", "Densities of states are of both spins, and are converged to about 5%, except beside narrow peaks and in dips. Those at the Fermi level are averaged over about 0.1 eV, so beside a steep edge they take in its tail.", "The rest of the states lies in shells that aren't named, such as most elements' outer s, or in no orbital, as between the atoms. Most metals' empty p shells aren't projected on, so their neighbours' counts and shares take in part of that weight."], "values": {"filled_shells": {"Ga 4s": {"electrons_per_atom": 1.2, "centre_eV": -5.7, "lower_mark_eV": -9.9, "upper_mark_eV": -1.3}, "Ga 4p": {"electrons_per_atom": 2.1, "centre_eV": -3.87, "lower_mark_eV": -8.7, "upper_mark_eV": -0.7}}, "states_at_the_fermi_level_per_eV_per_atom": 0.37, "mean_states_per_eV_per_atom_in_ranges_from_the_fermi_level": {"−1.5 to 0 eV": 0.36, "−0.3 to 0 eV": 0.36, "0 to 0.3 eV": 0.34, "0 to 1.5 eV": 0.35}, "shares_at_the_fermi_level_percent": {"Ga 4p": 70, "Ga 4s": 23, "the rest": 7}, "states_at_the_fermi_level_per_eV_per_atom_of_its_element": {"Ga 4s": 0.1, "Ga 4p": 0.32}}, "structure": {"cell": {"a": 4.029, "b": 5.666, "c": 15.774}, "sites": [["Mg", "4e", 0, 0.25, 0.3985], ["Ga", "4a", 0, 0, 0], ["Ga", "4e", 0, 0.25, 0.595], ["Ga", "8h", 0, 0.0072, 0.8063]], "relaxed_in": "r²SCAN", "starting_structure": "a calculated one from the Alexandria database"}, "ground_state": {"method": "r²SCAN", "program": "our DFT code", "energy_above_hull_meV_per_atom": 97, "magnetic_order": "none"}, "notes_on_the_results": {"notes": ["Within 1.5 eV of the Fermi level the density of states, per eV and atom and averaged over about 0.1 eV, is highest (0.38) at the upper end of that range. Within 1.5 eV of the Fermi level it is lowest (0.32) at +0.60 eV."]}, "run_times": {"this_property": ["Our DFT code, r²SCAN single point with density of states (10 atoms, 9×9×9 k-mesh, 17×17×17 k-mesh for the density of states): 44 s on 16 vCPUs (AMD EPYC)."]}}